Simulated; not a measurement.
{"series": "added I (1/4 for each (1×1) cell), on bare fcc (100) faces of the class: metal", "what_changes": "the material, and with it the slab's cell and thickness", "about": "These values are gathered from the members' own records, and the series may have further members that aren't given here. A pair of members is compared in the methods that have both. The methods disagree on it if two put it in opposite orders, each by more than any stated margin, and it's otherwise too close to tell if one is within that margin. Signs are counted likewise. A percentage is null where the mean size is within the margin. Agreement between methods doesn't show that they're right.", "quantities": [{"quantity": "the mean energy of 1/2 I₂(g) → I(surface), in eV", "methods_and_checks": [{"for": ["bare Ag(100), at 3.0 per nm²", "bare Al(100), at 3.1 per nm²", "bare Au(100), at 3.0 per nm²", "bare Cu(100), at 3.9 per nm²", "bare Ir(100), at 3.4 per nm²", "bare Rh(100), at 3.5 per nm²"], "about": "r²SCAN+rVV10, on the lowest structures that a search on learned potentials and DFT's relaxations found. A mean or a change counts from the starting surface. RPBE and rev-vdW-DF2 are single points on the r²SCAN+rVV10 structures and lattice, and of those only rev-vdW-DF2 has dispersion. The cell keeps the untreated lattice, so a modified layer can be strained. Energies have no zero-point, thermal or spin–orbit terms, and none is a barrier. Against measurements, r²SCAN+rVV10 overbound atoms on metals by a mean 12% of their bonds (28% for halogens), where RPBE erred by 5%, and its shifts of levels were off by 38%. Both missed our marks."}, {"for": ["bare Ni(100), at 4.2 per nm²"], "about": "r²SCAN+rVV10, on the lowest structures that a search on learned potentials and DFT's relaxations found. A mean or a change counts from the starting surface. The cell keeps the untreated lattice, so a modified layer can be strained. Energies have no zero-point, thermal or spin–orbit terms, and none is a barrier. Against measurements, r²SCAN+rVV10 overbound atoms on metals by a mean 12% of their bonds (28% for halogens), where RPBE erred by 5%, and its shifts of levels were off by 38%. Both missed our marks."}], "members": [{"member": "bare Ag(100), at 3.0 per nm²", "note": "The added atoms lie on the surface, and break none of its back bonds.", "r²SCAN+rVV10": -2.01, "RPBE": -1.17, "rev-vdW-DF2": -1.68}, {"member": "bare Al(100), at 3.1 per nm²", "note": "Back bonds broken in the cell: 13. Added atoms that lie beneath a neighbour: 0. Atoms other than H, N, O, S and halogens that lie over 1.2 Å from the starting places that they best match: 2 Al (up to 4.8 Å; 2 lifted by over 1.5 Å, and at most 1.6). New bonds among the surface's own atoms: 6 Al–Al.", "r²SCAN+rVV10": -1.58, "RPBE": -1.13, "rev-vdW-DF2": -1.42}, {"member": "bare Au(100), at 3.0 per nm²", "note": "The added atoms lie on the surface, and break none of its back bonds.", "r²SCAN+rVV10": -1.55, "RPBE": -0.72, "rev-vdW-DF2": -1.29}, {"member": "bare Cu(100), at 3.9 per nm²", "note": "The added atoms lie on the surface, and break none of its back bonds.", "r²SCAN+rVV10": -2.31, "RPBE": -1.41, "rev-vdW-DF2": -1.95}, {"member": "bare Ir(100), at 3.4 per nm²", "note": "The added atoms lie on the surface, and break none of its back bonds.", "r²SCAN+rVV10": -2.67, "RPBE": -1.67, "rev-vdW-DF2": -2.32}, {"member": "bare Ni(100), at 4.2 per nm²", "note": "The added atoms lie on the surface, and break none of its back bonds. Its own record lists a doubt.", "r²SCAN+rVV10": -2.78, "RPBE": -1.8, "rev-vdW-DF2": -2.42}, {"member": "bare Rh(100), at 3.5 per nm²", "note": "The added atoms lie on the surface, and break none of its back bonds. Its own record lists a doubt.", "r²SCAN+rVV10": -3.0, "RPBE": -1.96, "rev-vdW-DF2": -2.65}], "agreement": {"margin": 0.03, "RPBE against r²SCAN+rVV10": {"on_each_member's_sign": {"agree": 7, "disagree": 0}, "on_each_pair's_order": {"agree": 20, "disagree": 0, "too_close_to_tell": 1}, "mean_difference": 0.863, "mean_absolute_difference_as_percent_of_the_mean_size": 38.0, "mean_absolute_difference_in_changes_between_members_as_percent_of_their_mean_size": 30.4}, "rev-vdW-DF2 against r²SCAN+rVV10": {"on_each_member's_sign": {"agree": 7, "disagree": 0}, "on_each_pair's_order": {"agree": 20, "disagree": 0, "too_close_to_tell": 1}, "mean_difference": 0.31, "mean_absolute_difference_as_percent_of_the_mean_size": 13.6, "mean_absolute_difference_in_changes_between_members_as_percent_of_their_mean_size": 11.1}}}, {"quantity": "the change of the work function, in eV", "methods_and_checks": [{"for": ["bare Ag(100), at 3.0 per nm²", "bare Au(100), at 3.0 per nm²", "bare Cu(100), at 3.9 per nm²", "bare Ir(100), at 3.4 per nm²", "bare Rh(100), at 3.5 per nm²"], "about": "r²SCAN+rVV10, on the lowest structures that a search on learned potentials and DFT's relaxations found. A mean or a change counts from the starting surface. RPBE and rev-vdW-DF2 are single points on the r²SCAN+rVV10 structures and lattice, and of those only rev-vdW-DF2 has dispersion. The cell keeps the untreated lattice, so a modified layer can be strained. Energies have no zero-point, thermal or spin–orbit terms, and none is a barrier. Against measurements, r²SCAN+rVV10 overbound atoms on metals by a mean 12% of their bonds (28% for halogens), where RPBE erred by 5%, and its shifts of levels were off by 38%. Both missed our marks."}, {"for": ["bare Al(100), at 3.1 per nm²"], "about": "r²SCAN+rVV10, on the lowest structures that a search on learned potentials and DFT's relaxations found. A mean or a change counts from the starting surface. RPBE and rev-vdW-DF2 are single points on the r²SCAN+rVV10 structures and lattice, and of those only rev-vdW-DF2 has dispersion. The cell keeps the untreated lattice, so a modified layer can be strained. Energies have no zero-point, thermal or spin–orbit terms, and none is a barrier. Against measurements, r²SCAN+rVV10 overbound atoms on metals by a mean 12% of their bonds (28% for halogens), where RPBE erred by 5%, and its shifts of levels were off by 38%. Both missed our marks. A rebuilt layer's shift of levels depends on the structure that its search ended in, which all the methods share. In 76 such layers a second search moved it by a mean 22% (0.24 eV) in r²SCAN+rVV10, and by up to 2 eV, with a change of sign. It moved 78 plain overlayers' shifts by a mean 4%, and seven of those by 0.05 to 0.5 eV."}, {"for": ["bare Ni(100), at 4.2 per nm²"], "about": "r²SCAN+rVV10, on the lowest structures that a search on learned potentials and DFT's relaxations found. A mean or a change counts from the starting surface. The cell keeps the untreated lattice, so a modified layer can be strained. Energies have no zero-point, thermal or spin–orbit terms, and none is a barrier. Against measurements, r²SCAN+rVV10 overbound atoms on metals by a mean 12% of their bonds (28% for halogens), where RPBE erred by 5%, and its shifts of levels were off by 38%. Both missed our marks."}], "members": [{"member": "bare Ag(100), at 3.0 per nm²", "r²SCAN+rVV10": 0.45, "RPBE": 0.47, "rev-vdW-DF2": 0.33}, {"member": "bare Al(100), at 3.1 per nm²", "r²SCAN+rVV10": 0.46, "RPBE": 0.47, "rev-vdW-DF2": 0.48}, {"member": "bare Au(100), at 3.0 per nm²", "r²SCAN+rVV10": 0.03, "RPBE": 0.05, "rev-vdW-DF2": -0.11}, {"member": "bare Cu(100), at 3.9 per nm²", "r²SCAN+rVV10": -0.13, "RPBE": -0.09, "rev-vdW-DF2": -0.19}, {"member": "bare Ir(100), at 3.4 per nm²", "r²SCAN+rVV10": -1.66, "RPBE": -1.57, "rev-vdW-DF2": -1.66}, {"member": "bare Ni(100), at 4.2 per nm²", "note": "Its own record lists a doubt.", "r²SCAN+rVV10": -0.8, "RPBE": -0.75, "rev-vdW-DF2": -0.85}, {"member": "bare Rh(100), at 3.5 per nm²", "note": "Its own record lists a doubt.", "r²SCAN+rVV10": -0.92, "RPBE": -0.89, "rev-vdW-DF2": -1.03}], "agreement": {"margin": 0.03, "RPBE against r²SCAN+rVV10": {"on_each_member's_sign": {"agree": 6, "disagree": 0, "too_close_to_tell": 1}, "on_each_pair's_order": {"agree": 20, "disagree": 0, "too_close_to_tell": 1}, "mean_difference": 0.0371, "mean_absolute_difference_as_percent_of_the_mean_size": 5.8, "mean_absolute_difference_in_changes_between_members_as_percent_of_their_mean_size": 3.2}, "rev-vdW-DF2 against r²SCAN+rVV10": {"on_each_member's_sign": {"agree": 6, "disagree": 0, "too_close_to_tell": 1}, "on_each_pair's_order": {"agree": 20, "disagree": 0, "too_close_to_tell": 1}, "mean_difference": -0.0657, "mean_absolute_difference_as_percent_of_the_mean_size": 11.2, "mean_absolute_difference_in_changes_between_members_as_percent_of_their_mean_size": 7.9}}}]}